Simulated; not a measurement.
{"formula": "YSc4Zr", "space_group": "Amm2", "property": "plasma frequency and Fermi velocity", "method": {"name": "r²SCAN", "program": "The DFT code and BoltzTraP2 26.3.1", "known_error": "In our tests on 28 metals, its plasma frequencies missed the measured ones by 13% in the median and were mostly too high, most of all in the magnets Fe and FeSn, at 1.7 and 2.6 times the measured."}, "notes": ["BoltzTraP2 interpolated the bands from 312 irreducible k-points. The sums over the Fermi surface are at 300 K, without spin–orbit coupling. The plasma frequency is Drude's, unscreened. All electrons are taken to have one mean free path λ, which isn't calculated. Correlations that make electrons heavier are left out.", "These are the figures of the magnetic order that is given, and can change much with that order.", "The remaining notes are on the crystal's structure and ground state.", "r²SCAN can give a metal moments that are too large, or that the real one lacks, and can choose the wrong order."], "structure": {"cell": {"a": 5.285, "b": 3.342, "c": 17.525}, "sites": [["Y", "2a", 0, 0, 0], ["Sc", "2a", 0, 0, 0.3293], ["Sc", "2a", 0, 0, 0.6727], ["Sc", "2b", 0.5, 0, 0.1161], ["Sc", "2b", 0.5, 0, 0.4371], ["Zr", "2b", 0.5, 0, 0.7783]], "relaxed_in": "r²SCAN", "starting_structure": "a calculated one from the Alexandria database"}, "values": {"plasma_frequency_eV": 2.18, "rms_fermi_velocity_1e5_m_per_s": 2.05, "resistivity_times_mean_free_path_1e-16_ohm_m2": 22.1, "lowest_plasma_frequency_eV": 1.27, "highest_plasma_frequency_eV": 2.52, "resistivity_times_mean_free_path_along_best_axis_1e-16_ohm_m2": 17.0, "resistivity_times_mean_free_path_along_worst_axis_1e-16_ohm_m2": 55.9}, "ground_state": {"method": "r²SCAN", "program": "dft", "energy_above_hull_meV_per_atom": 46, "magnetic_order": "antiferromagnetic"}, "notes_on_the_results": {"notes": ["The plasma frequency is 2.52 eV along a, 2.51 along b and 1.27 along c, with a root mean square of 2.18. On their own k-mesh, these sums have 1.12 states per eV and atom at the Fermi level.", "The resistivity times λ is 17.0 × 10⁻¹⁶ Ω m² along b, 17.1 along a and 55.9 along c, with a harmonic mean of 22.1."]}, "run_times": {"this_property": ["r²SCAN single point with band energies, 5 runs (12 atoms, 320 k-points, spin-polarised): from 56 s (bands at 49 k-points) to 2.3 min (bands at 320 k-points) on 16 vCPUs (AMD EPYC), summing to 8.6 min.", "BoltzTraP2, band interpolation and Boltzmann transport, 3 runs (12 atoms, 24 bands): from 7 s (312 irreducible k-points) to 8 s (123 irreducible k-points) on 4 vCPUs (Intel Xeon), summing to 23 s.", "Together these used 2.3 vCPU-hours."]}}